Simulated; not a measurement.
{"material": "amorphous SiO₂/largely crystalline HfO₂ with an oxide layer of 75% Ba and 25% Pb", "family": "dipole layers between amorphous silica and largely crystalline hafnia", "design": {"dopant": "Pb", "codopant": "Ba", "share": 75}, "added_cations_1e14_per_cm2": {"Ba": 5.44, "Pb": 1.81}, "method": "Learned potentials made this structure. NEP89 quenched the two films, and PET-MAD relaxed them, and then, with every mass set to 25 u, melted the middle of the stack at 5000 K, held it at 3200 K for 4.5 ps, cooled it to 1400 K in 9 ps and then to 100 K, and relaxed it. r²SCAN at 500 eV (PAW, Γ point, dipole correction) then relaxed it for up to 12 steps, towards 0.12 eV/Å. Atoms tagged 0 stayed where the potentials put them, and those tagged 2 moved as one body. The undoped stacks' and crystalline oxides' values were calculated beforehand in the DFT code, with the same PAW files. A threshold shift is the vacuum step of a blank, which is the same stack with a layer of HfO₂, less this stack's.", "check_against_measurements": "This method missed its check: for six elements, differences between mean shifts were 0.32 V off, where 0.25 was allowed and predicting no change gives 0.44. That supports a large change's direction, and not its size. The other quantities are unchecked. No measured shift was compared for Ba. No measured shift was compared for Pb.", "limits": "There is no silicon channel, gate metal or fixed charge, and the layer was put at the interface by hand. The potentials have no explicit long-range electrostatics. PET-MAD's energies favour large dipoles more than r²SCAN's do, so it probably exaggerates differences between layers. The slab's free faces can set its gap. The melt's height is fixed by an assumed volume for each oxide, which the added thickness mostly repeats.", "note": "This is one small glass. Its step scatters from glass to glass by 0.6 to 1.2 V, depending on the layer, so only the mean of many is a prediction. A state's shares are as the DFT code divides it among the atoms, and another division would give other shares.", "zero_of_the_shifts": "The blank only adds HfO₂ to HfO₂, which should shift nothing, yet its vacuum step lies 0.26 ± 0.05 V from that of the stack with no layer, for an unknown cause. So the zero of these shifts is unsure by about that much, and those from the blank were mostly more negative than the measured ones.", "threshold_shift_of_all_cells_V": {"mean": -1.368, "standard_error": 0.085, "cells": 128, "mean_from_the_stack_with_no_layer": -1.103}, "r2SCAN": {"vacuum_step_hafnia_less_silica_eV": -0.845, "slab_gap_eV": 3.489, "highest_filled_state_shares": {"O": 0.65, "Si": 0.01, "Hf": 0.02, "Ba": 0.01, "Pb": 0.3}, "lowest_empty_state_shares": {"O": 0.62, "Si": 0.09, "Hf": 0.11, "Ba": 0.16, "Pb": 0.02}, "threshold_shift_V": -0.577, "largest_force_left_eV_per_angstrom": 0.047, "dopants": {"Ba": {"effective_coordination_number": 5.38, "oxygen_bond_angstrom": 2.7, "share_of_its_oxygens_on_Si": 0.4, "share_of_its_oxygens_on_Hf": 0.56}, "Pb": {"effective_coordination_number": 2.99, "oxygen_bond_angstrom": 2.245, "share_of_its_oxygens_on_Si": 0.0, "share_of_its_oxygens_on_Hf": 0.8}}, "Si_O_Si_bridges": 46, "oxygens_on_one_Si": 5, "O_O_bonds": 0}, "structure_from_the_learned_potentials": {"cell_angstrom": [10.5, 10.5, 30.0], "elements": "O O Si O O O O O O Si Si O Si Si Si O O O Si O O O Si O O O Si Si O O Si O O O Si O Si O O Si O O O O O Si O Si O Si Si O O Si Si Si O O O O O Si O O O O Si Si O O O O Hf Hf O Hf O O Hf O Hf O O Hf Hf O Hf O Hf O O O O O O Hf O O O O O Hf O Hf O O Hf Hf O O Hf O O O O O O O O O Hf O O O O Hf O O Hf Hf Hf O O Hf O Hf Hf O O O O O Hf O Ba Ba Ba O O Pb Ba Pb O O O Ba O Ba O O", "tags": "1000010001111101010001000001111010010001110111011001110010010001001010101112121211112221212222111111221111212121222121221211221211112222222211221111111111111111", "positions_angstrom": [[5.193, 4.328, 10.273], [2.27, 1.735, 8.514], [4.449, 5.534, 6.316], [8.019, 7.15, 5.324], [8.524, 3.012, 6.548], [1.038, 6.689, 11.178], [5.318, 6.712, 5.575], [0.569, 9.319, 8.764], [6.514, 10.289, 7.814], [2.866, 0.95, 9.947], [4.086, 8.815, 10.376], [5.668, 8.669, 9.741], [10.363, 3.855, 12.678], [0.202, 1.111, 11.724], [6.81, 8.898, 8.631], [1.985, 7.23, 13.784], [5.598, 1.404, 5.951], [8.317, 9.018, 9.298], [6.651, 0.181, 6.216], [6.735, 7.722, 7.521], [9.37, 0.597, 7.967], [6.27, 2.878, 13.033], [8.494, 4.187, 7.661], [1.124, 5.967, 8.439], [9.398, 8.479, 7.014], [2.342, 7.92, 7.292], [1.857, 1.486, 6.926], [9.329, 3.231, 10.238], [3.948, 4.184, 12.516], [4.425, 8.242, 11.882], [7.435, 3.831, 12.4], [7.057, 4.287, 8.361], [7.846, 3.6, 10.849], [2.818, 5.676, 6.222], [5.484, 4.293, 8.706], [5.047, 4.453, 14.958], [4.62, 2.615, 6.449], [8.17, 0.663, 5.779], [8.886, 5.684, 7.244], [9.718, 9.2, 13.673], [6.479, 7.233, 17.262], [10.338, 4.165, 11.091], [1.88, 10.378, 6.694], [3.9, 10.442, 10.903], [8.825, 3.805, 13.258], [1.987, 6.306, 9.899], [4.791, 5.529, 7.911], [3.748, 3.894, 10.919], [8.136, 9.182, 13.939], [1.972, 9.331, 7.927], [1.638, 6.504, 6.973], [9.596, 1.692, 10.674], [0.561, 5.138, 13.366], [0.848, 6.733, 12.8], [9.27, 1.555, 6.644], [6.573, 7.714, 5.902], [3.076, 7.526, 9.834], [0.367, 1.914, 6.367], [4.869, 4.063, 5.716], [10.163, 10.305, 12.49], [4.868, 2.918, 8.05], [9.285, 6.987, 6.362], [3.149, 9.836, 8.919], [6.54, 5.199, 12.739], [9.59, 3.572, 8.689], [6.321, 9.27, 5.429], [5.29, 4.2, 13.43], [9.541, 9.507, 8.27], [3.44, 2.36, 10.647], [3.066, 2.214, 6.129], [2.652, 4.879, 10.282], [0.346, 6.641, 5.971], [4.926, 4.199, 20.516], [8.393, 4.294, 20.527], [10.116, 0.45, 21.034], [3.155, 0.681, 23.139], [6.706, 8.423, 20.816], [8.405, 9.773, 22.66], [5.043, 9.64, 20.577], [6.654, 7.368, 24.674], [10.118, 1.753, 19.415], [4.973, 0.352, 19.036], [1.949, 8.18, 19.417], [6.68, 1.619, 19.114], [10.154, 5.929, 23.15], [3.151, 4.554, 24.624], [8.408, 3.264, 24.247], [8.354, 5.636, 18.99], [4.906, 8.516, 24.244], [6.702, 0.432, 20.964], [1.406, 7.045, 22.858], [4.903, 1.799, 22.854], [4.905, 7.047, 22.856], [3.153, 9.805, 24.607], [4.679, 8.019, 19.464], [8.415, 9.522, 20.533], [10.131, 3.133, 20.862], [3.157, 3.114, 20.685], [0.102, 9.517, 14.965], [10.44, 7.333, 17.306], [10.153, 7.367, 24.673], [3.155, 5.928, 23.15], [1.151, 0.318, 18.958], [1.403, 4.258, 20.508], [6.64, 1.512, 17.102], [10.164, 5.644, 20.964], [6.654, 5.931, 23.148], [3.194, 1.666, 19.084], [10.159, 2.114, 24.667], [3.09, 1.339, 17.166], [8.405, 8.518, 24.245], [5.038, 5.497, 18.945], [8.41, 4.523, 22.668], [1.409, 1.798, 22.848], [1.4, 9.77, 22.66], [8.483, 2.913, 18.875], [6.657, 9.81, 24.616], [3.137, 0.169, 20.893], [4.91, 9.771, 22.661], [10.16, 4.557, 24.625], [1.286, 9.638, 20.558], [3.155, 2.111, 24.674], [6.657, 5.659, 21.002], [8.346, 8.154, 18.989], [4.9, 4.521, 22.668], [4.904, 3.264, 24.249], [1.373, 5.566, 18.923], [6.655, 4.557, 24.618], [3.218, 6.661, 19.055], [6.604, 6.996, 19.304], [10.059, 6.911, 19.185], [6.679, 3.125, 20.64], [8.403, 7.048, 22.856], [10.157, 0.679, 23.141], [6.655, 2.117, 24.67], [1.405, 8.514, 24.245], [6.655, 0.682, 23.142], [3.157, 7.365, 24.676], [10.154, 9.808, 24.616], [8.406, 1.798, 22.854], [10.158, 8.403, 20.651], [4.91, 2.869, 18.859], [1.408, 3.263, 24.246], [1.405, 4.519, 22.665], [1.29, 5.596, 16.103], [1.871, 9.366, 16.856], [6.594, 4.307, 16.983], [0.504, 2.354, 12.818], [4.233, 9.515, 15.528], [4.912, 7.38, 15.645], [8.236, 9.265, 16.656], [4.809, 1.197, 15.78], [3.212, 6.884, 17.048], [1.316, 2.832, 18.959], [10.008, 7.676, 12.998], [6.877, 7.855, 12.144], [3.167, 5.671, 20.941], [2.85, 9.629, 13.255], [8.481, 0.351, 18.982], [1.514, 0.676, 10.914]]}, "structure_after_r2SCAN": {"cell_angstrom": [10.5, 10.5, 30.0], "elements": "O O Si O O O O O O Si Si O Si Si Si O O O Si O O O Si O O O Si Si O O Si O O O Si O Si O O Si O O O O O Si O Si O Si Si O O Si Si Si O O O O O Si O O O O Si Si O O O O Hf Hf O Hf O O Hf O Hf O O Hf Hf O Hf O Hf O O O O O O Hf O O O O O Hf O Hf O O Hf Hf O O Hf O O O O O O O O O Hf O O O O Hf O O Hf Hf Hf O O Hf O Hf Hf O O O O O Hf O Ba Ba Ba O O Pb Ba Pb O O O Ba O Ba O O", "tags": "1000010001111101010001000001111010010001110111011001110010010001001010101112121211112221212222111111221111212121222121221211221211112222222211221111111111111111", "positions_angstrom": [[5.196, 4.344, 10.269], [2.27, 1.735, 8.514], [4.449, 5.534, 6.316], [8.019, 7.15, 5.324], [8.524, 3.012, 6.548], [1.022, 6.661, 11.162], [5.318, 6.712, 5.575], [0.569, 9.319, 8.764], [6.514, 10.289, 7.814], [2.891, 0.932, 9.935], [4.102, 8.793, 10.377], [5.669, 8.641, 9.725], [10.368, 3.821, 12.67], [0.228, 1.084, 11.69], [6.81, 8.898, 8.631], [1.99, 7.215, 13.749], [5.598, 1.404, 5.951], [8.316, 9.022, 9.288], [6.651, 0.181, 6.216], [6.735, 7.722, 7.521], [9.37, 0.597, 7.967], [6.259, 2.802, 12.999], [8.494, 4.187, 7.661], [1.124, 5.967, 8.439], [9.398, 8.479, 7.014], [2.342, 7.92, 7.292], [1.857, 1.486, 6.926], [9.335, 3.2, 10.23], [3.951, 4.145, 12.505], [4.436, 8.217, 11.874], [7.438, 3.749, 12.385], [7.057, 4.287, 8.361], [7.842, 3.522, 10.835], [2.818, 5.676, 6.222], [5.484, 4.293, 8.706], [5.058, 4.37, 14.935], [4.62, 2.615, 6.449], [8.17, 0.663, 5.779], [8.886, 5.684, 7.244], [9.724, 9.187, 13.605], [6.563, 7.292, 17.164], [10.323, 4.146, 11.088], [1.88, 10.378, 6.694], [3.936, 10.422, 10.886], [8.827, 3.731, 13.243], [1.993, 6.294, 9.9], [4.791, 5.529, 7.911], [3.757, 3.878, 10.906], [8.139, 9.196, 13.848], [1.972, 9.331, 7.927], [1.638, 6.504, 6.973], [9.635, 1.661, 10.63], [0.549, 5.117, 13.353], [0.842, 6.71, 12.785], [9.27, 1.555, 6.644], [6.573, 7.714, 5.902], [3.073, 7.519, 9.831], [0.367, 1.914, 6.367], [4.869, 4.063, 5.716], [10.191, 10.255, 12.406], [4.868, 2.918, 8.05], [9.285, 6.987, 6.362], [3.149, 9.836, 8.919], [6.556, 5.124, 12.73], [9.59, 3.572, 8.689], [6.321, 9.27, 5.429], [5.299, 4.136, 13.409], [9.541, 9.507, 8.27], [3.486, 2.344, 10.608], [3.066, 2.214, 6.129], [2.654, 4.861, 10.273], [0.346, 6.641, 5.971], [5.043, 4.222, 20.396], [8.514, 4.319, 20.396], [10.238, 0.477, 20.906], [3.278, 0.69, 23.011], [6.831, 8.462, 20.697], [8.528, 9.782, 22.532], [5.164, 9.672, 20.456], [6.777, 7.377, 24.546], [10.24, 1.785, 19.29], [5.095, 0.368, 18.897], [2.111, 8.231, 19.297], [6.8, 1.644, 18.996], [10.278, 5.938, 23.022], [3.274, 4.564, 24.496], [8.531, 3.273, 24.119], [8.464, 5.656, 18.848], [5.029, 8.525, 24.116], [6.824, 0.46, 20.831], [1.529, 7.054, 22.73], [5.027, 1.808, 22.726], [5.028, 7.056, 22.728], [3.276, 9.814, 24.479], [4.797, 8.033, 19.389], [8.543, 9.55, 20.407], [10.253, 3.158, 20.736], [3.276, 3.134, 20.552], [0.106, 9.537, 14.888], [10.551, 7.355, 17.189], [10.276, 7.376, 24.545], [3.278, 5.937, 23.022], [1.265, 0.347, 18.828], [1.525, 4.283, 20.379], [6.76, 1.532, 16.982], [10.277, 5.668, 20.828], [6.777, 5.94, 23.02], [3.323, 1.696, 18.954], [10.282, 2.123, 24.539], [3.21, 1.388, 17.037], [8.528, 8.528, 24.117], [5.155, 5.519, 18.825], [8.533, 4.532, 22.54], [1.532, 1.808, 22.72], [1.524, 9.78, 22.532], [8.604, 2.946, 18.742], [6.78, 9.82, 24.488], [3.263, 0.206, 20.768], [5.034, 9.781, 22.533], [10.283, 4.566, 24.497], [1.415, 9.674, 20.428], [3.278, 2.12, 24.546], [6.781, 5.682, 20.876], [8.458, 8.174, 18.878], [5.024, 4.53, 22.54], [5.028, 3.273, 24.121], [1.5, 5.603, 18.804], [6.779, 4.567, 24.49], [3.345, 6.69, 18.94], [6.715, 7.033, 19.201], [10.164, 6.932, 19.06], [6.802, 3.154, 20.51], [8.527, 7.057, 22.728], [10.28, 0.689, 23.013], [6.778, 2.126, 24.542], [1.528, 8.524, 24.117], [6.778, 0.691, 23.014], [3.281, 7.374, 24.548], [10.278, 9.818, 24.488], [8.53, 1.808, 22.726], [10.293, 8.436, 20.498], [5.038, 2.896, 18.739], [1.531, 3.272, 24.118], [1.528, 4.528, 22.537], [1.443, 5.561, 16.03], [1.938, 9.366, 16.761], [6.688, 4.34, 16.902], [0.522, 2.321, 12.79], [4.263, 9.498, 15.445], [5.024, 7.418, 15.542], [8.333, 9.309, 16.561], [4.934, 1.186, 15.676], [3.338, 6.911, 16.937], [1.438, 2.868, 18.828], [10.0, 7.644, 12.976], [6.875, 7.79, 12.156], [3.285, 5.686, 20.816], [2.86, 9.632, 13.232], [8.608, 0.378, 18.853], [1.556, 0.665, 10.905]]}, "run_times": ["melt and quench of 2 cells with the learned potential PET-MAD, 64 runs (160 atoms): 2,989 to 5,808 s each on 4 vCPUs (AMD EPYC, Intel Xeon).", "r²SCAN relaxation, 128 runs (160 atoms): 133 to 1,210 s each on 16 vCPUs (AMD EPYC, Intel Xeon).", "HSE06 single point, 4 runs (160 atoms): 426 to 1,100 s each on 16 vCPUs (AMD EPYC, Intel Xeon)."]}